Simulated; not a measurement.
{"formula": "YMg14Co", "space_group": "Pm", "property": "relaxed structure and formation energy", "method": {"name": "r²SCAN", "program": "dft", "known_error": "On magnetic metals in our tests, it missed measured formation enthalpies by 0.08 eV per atom and volumes by 2% on average. Its competing phases and elements may have used any of our builds. Put on one zero, their energies agreed within 0.13 meV per atom in nine of ten, but about one magnetic run in fifty ended in another state."}, "notes": ["A learned potential took the relaxation's first steps, and DFT finished it. No distortion of lower symmetry was looked for, except any that an order of spins or orbitals brings, so the crystal may be unstable against one.", "The hull is built from a list of measured and predicted phases of these elements, in the same method. Most of those were relaxed by a learned potential and then loosely by DFT, which in a few left the potential's cell as it was.", "In our tests the cohesive energies of 22 transition metals missed by 0.4 eV per atom on average, and a compound carries its elements' errors in proportion.", "The states at the Fermi level are averaged over about 0.1 eV.", "A label such as Mg1 counts that element's sites, in the structure's order.", "The formation energy is relative to hcp Y (ferromagnetic in r²SCAN, unlike the real metal; the moments lower that metal by about 40 meV per Y atom), hcp Mg and ferromagnetic fcc Co (lower in r²SCAN than its usual form).", "r²SCAN puts the magnetic metals Cr, Fe and Co too low in energy beside many of their compounds, so one that has been made can seem unstable, most of all where that element is among its competing phases. In our tests, the formation energies of CoSb, Co₂P, Zr₂Co, HfCo₂, FeGe, FeSi and Cr₃Si lay about 0.1 to 0.2 eV per atom above measured ones, but those of Pt's alloys with Cr or Fe (CrPt₃, FePt, FePt₃ and Fe₃Pt) lay about as far below.", "r²SCAN can give a metal moments that are too large, or that the real one lacks, and can choose the wrong order."], "values": {"formation_energy_eV_per_atom": 0.05, "energy_above_hull_meV_per_atom": 79, "cohesive_energy_eV_per_atom": 2.0, "band_gap_eV": 0.0, "states_at_fermi_level_per_eV_per_atom": 0.41, "unenhanced_sommerfeld_coefficient_mJ_per_K2_per_mol_of_atoms": 0.98, "density_g_per_cm3": 2.26, "volume_Å3_per_atom": 22.38, "magnetic_order": "antiferromagnetic", "kind_of_order_is_decided_in_this_method": true, "net_moment_μB_per_formula_unit": 0.0, "dimensions_of_bonding": 3, "is_polar": true, "nearest_neighbours_Å": {"Mg–Co": 2.81, "Mg–Mg": 2.93, "Y–Co": 3.07}, "neighbours": {"Y": "2 Co at 3.07 and 3.10 Å and 12 Mg at 3.15 to 3.52 Å", "Mg1": "8 Mg at 2.93 to 3.40 Å, 1 Co at 3.01 Å and 2 Y at 3.15 and 3.18 Å", "Mg2": "2 Co at 2.95 and 3.36 Å, 8 Mg at 3.05 to 3.18 Å and 2 Y at 3.37 and 3.40 Å [distorted anticuboctahedron]", "Mg3": "12 Mg at 3.03 to 3.46 Å [anticuboctahedron]", "Mg4, Mg5 and Mg6": "12 Mg at 3.03 to 3.48 Å [anticuboctahedron]", "Mg7": "11 Mg at 3.04 to 3.54 Å and 1 Y at 3.18 Å", "Mg8": "1 Co at 2.81 Å, 10 Mg at 2.93 to 3.63 Å and 1 Y at 3.41 Å", "Mg9": "1 Co at 2.86 Å, 11 Mg at 3.07 to 3.63 Å and 1 Y at 3.52 Å", "Mg10": "10 Mg at 3.03 to 3.54 Å and 1 Y at 3.15 Å", "Co": "7 Mg at 2.81 to 3.36 Å and 2 Y at 3.07 and 3.10 Å"}, "lowest_mixture_of_other_formulas": [{"formula": "Mg", "share_of_atoms": 0.715}, {"formula": "Y6Mg23Co", "space_group": "Fm-3m", "share_of_atoms": 0.208, "formation_energy_eV_per_atom": -0.085, "structure_is_by_analogy": true}, {"formula": "Y3Co8", "space_group": "Im-3m", "share_of_atoms": 0.076, "formation_energy_eV_per_atom": -0.14, "structure_is_by_analogy": true}], "energy_above_that_mixture_meV_per_atom": 79}, "structure": {"cell": {"a": 6.169, "b": 10.145, "c": 6.287, "beta": 114.46}, "sites": [["Y", "1a", 0, 0, 0], ["Mg", "1a", 0.066, 0, 0.5238], ["Mg", "1a", 0.5356, 0, 0.4709], ["Mg", "1b", 0.0648, 0.5, 0.4737], ["Mg", "1b", 0.0667, 0.5, 0.9674], ["Mg", "1b", 0.5598, 0.5, 0.9526], ["Mg", "1b", 0.561, 0.5, 0.4409], ["Mg", "2c", 0.2489, 0.2558, 0.2891], ["Mg", "2c", 0.2593, 0.2385, 0.8013], ["Mg", "2c", 0.7367, 0.2252, 0.2489], ["Mg", "2c", 0.7375, 0.2599, 0.7526], ["Co", "1a", 0.4924, 0, 0.9865]], "relaxed_in": "r²SCAN", "before_relaxation": {"source": "a calculated one from the Alexandria database", "space_group": "Amm2", "cell": {"a": 10.254, "b": 6.128, "c": 11.426}, "sites": [["Y", "2a", 0, 0, 0], ["Mg", "2b", 0.5, 0, 0.0217], ["Mg", "2b", 0.5, 0, 0.515], ["Mg", "4c", 0.2025, 0, 0.3795], ["Mg", "4c", 0.2622, 0, 0.8542], ["Mg", "4d", 0, 0.2354, 0.7448], ["Mg", "4e", 0.5, 0.2448, 0.267], ["Mg", "8f", 0.2464, 0.2462, 0.6083], ["Co", "2a", 0, 0, 0.5393]]}}, "notes_on_the_results": {"notes": ["The crystal's relaxation began in space group Amm2 with 16 atoms in the primitive cell, and didn't keep that symmetry.", "Another structure of this formula, one from the Materials Project in space group Amm2, lies 9 meV per atom above the crystal."]}, "run_times": {"relaxation_and_ground_state": ["The learned potential PET-OMat, first guess at the structure, which DFT may not use (16 atoms): 10 s on 4 vCPUs (AMD EPYC).", "r²SCAN single point, 2 runs (16 atoms): 33 s (120 k-points, light settings) and 42 s (32 k-points, spin-polarised) on 4 vCPUs (AMD EPYC).", "r²SCAN single point, 13 runs (spin-polarised): from 17 s (16 atoms, 128 k-points, light settings) to 4.0 min (32 atoms, 320 k-points) on 16 vCPUs, summing to 19 min.", "r²SCAN relaxation, 2 runs (spin-polarised): 85 s (16 atoms, 120 k-points, 5 steps) and 2.0 min (32 atoms, 54 k-points, 8 steps) on 16 vCPUs (Intel Xeon).", "r²SCAN single point, 8 runs (spin-polarised, light settings): from 31 s (16 atoms, 120 k-points) to 3.5 min (32 atoms, 60 k-points) on 16 vCPUs (Intel Xeon), summing to 13 min.", "r²SCAN single point with band energies (32 atoms, 320 k-points, bands at 104 k-points, spin-polarised): 4.5 min on 16 vCPUs (AMD EPYC).", "Together these used 11 vCPU-hours."]}}